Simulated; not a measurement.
{"formula": "CuHg2NiF8", "space_group": "P-1", "property": "effective masses", "method": {"name": "r²SCAN+U without spin–orbit coupling or phonons, as the bare bands' conductivity masses, averaged over each edge's carriers at 300 K", "program": "The DFT code and BoltzTraP2 26.3.1"}, "notes": ["A carrier's mass is the harmonic mean over directions.", "The distance to the next band is the least at one k-point, among the states within 0.1 eV of the edge.", "Spin–orbit coupling on its heavy atoms can change the masses markedly.", "The moments are held in their order, which a real crystal may have lost at 300 K. Another order, even of nearly the same energy, can halve or double a heavy mass.", "These masses can depend strongly on the U, and with the same U two codes differed by a quarter in one of our tests. Real carriers in such a crystal may hop as small polarons, which are left out.", "The remaining notes are on the crystal's structure and ground state.", "r²SCAN+U can choose the wrong magnetic order, or give one to a crystal that really has none."], "caution": "Some of these results are doubtful; see the notes after them.", "structure": {"cell": {"a": 4.395, "b": 5.182, "c": 6.953, "alpha": 85.9, "beta": 89.45, "gamma": 86.06}, "sites": [["Cu", "1a", 0, 0, 0], ["Hg", "2i", 0.4105, 0.5197, 0.7411], ["Ni", "1b", 0, 0, 0.5], ["F", "2i", 0.1072, 0.2882, 0.3001], ["F", "2i", 0.1405, 0.1389, 0.7578], ["F", "2i", 0.3321, 0.7464, 0.0122], ["F", "2i", 0.369, 0.7745, 0.4637]], "relaxed_in": "r²SCAN+U (U = 2.4 eV on Ni)", "starting_structure": "a calculated one from the Alexandria database"}, "values": {"electron_mass_mₑ": 0.6, "electron_masses_by_direction_mₑ": {"at 17° from [1−10]": 0.51, "at 13° from [011]": 0.61, "at 11° from [11−1]": 0.71}, "electron_density_of_states_mass_mₑ": 0.56, "effective_density_of_conduction_states_at_300_K_per_cm3": 1.1e+19, "distance_to_the_next_conduction_band_of_its_spin_eV": 0.32, "hole_mass_mₑ": 8.2, "hole_masses_by_direction_mₑ": {"at 14° from the normal to the ab plane": 5.3, "at 5° from [1−10]": 8.1, "at 14° from [110]": 20}, "hole_density_of_states_mass_mₑ": 6.7, "effective_density_of_valence_states_at_300_K_per_cm3": 4.4e+20, "distance_to_the_next_valence_band_of_its_spin_eV": 0.0}, "ground_state": {"method": "r²SCAN+U", "program": "dft", "energy_above_hull_meV_per_atom": 53, "magnetic_order": "antiferromagnetic"}, "notes_on_the_results": {"notes": ["The magnetic cell is twice as large as the crystal's primitive cell. That folds the bands, so the next band can be the same one, brought from another wavevector.", "The remaining notes are on the crystal's structure and ground state.", "The crystal has moments on Cu, which has no U, and in our tests on such compounds the gap in r²SCAN+U was typically a third of HSE06's."], "on_the_method": {"known_error": "We have no test on magnets or on bands as narrow as its holes', whose masses depend strongly on the functional and the U, and whose real carriers often hop as small polarons."}}, "run_times": {"this_property": ["r²SCAN+U single point with band energies, 5 runs (24 atoms, 126 k-points, spin-polarised): from 66 s (bands at 85 k-points) to 2.0 min (bands at 320 k-points) on 16 vCPUs (Intel Xeon), summing to 7.9 min.", "BoltzTraP2, band interpolation and Boltzmann transport (24 atoms, 18 bands, 485 irreducible k-points): 13 s on 4 vCPUs (AMD EPYC).", "Together these used 2.1 vCPU-hours."]}}